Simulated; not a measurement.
{"formula": "SiC", "space_group": "F-43m", "property": "the electronic and static permittivities, Born charges and optical vibrations at Γ", "method": {"name": "the dielectric response, starting from the crystal as relaxed in r²SCAN+D3", "program": "our DFT code", "run_in": "r²SCAN+D3", "as_run": ["Our DFT code calculated the response to a field and the vibrations at Γ by perturbation theory in r²SCAN+D3, for the relaxed crystal."], "by_quantity": ["birefringence: r²SCAN+D3, of the electrons alone, at long wavelengths; in size", "refractive index: r²SCAN+D3, of the electrons alone, at long wavelengths"], "in_general": "Perturbation theory gives the electronic permittivity and, except in most magnets, the Born charges. Where it can't take the ground state's functional, another stands in. Harmonic vibrations give the ions' part. Against measurements, r²SCAN's electronic permittivity was typically 5% off (HSE06's 2%), at worst 31% high or 66% low, and the top frequency 3%. Across 120 crystals, r²SCAN's static permittivity was typically 4% off below 20, and 21% above. Our DFT code gives the electrons' response and force constants. A repeat uses VASP. Our own scripts take slopes where runs give only forces or Berry phases, impose symmetry and sum rules, find the modes, and apply Gonze and Lee's formulas."}, "notes": ["Our DFT code calculated the response to a field and the vibrations at Γ by perturbation theory in r²SCAN+D3, for the relaxed crystal."], "structure": {"cell": {"a": 4.342}, "sites": [["Si", "4a", 0, 0, 0], ["C", "4c", 0.25, 0.25, 0.25]], "relaxed_in": "r²SCAN+D3", "starting_structure": "a measured one from the Crystallography Open Database"}, "values": {"electronic_permittivity": 6.5, "static_permittivity": 9.8, "refractive_index": 2.549, "birefringence": 0, "lowest_optical_vibration_at_Γ_in_cm⁻¹": 807, "highest_vibration_at_Γ_without_the_longitudinal_shift_in_cm⁻¹": 807, "highest_vibration_at_Γ_with_the_longitudinal_shift_in_cm⁻¹": 990}, "notes_on_the_results": {"notes": ["Electronic permittivity ε∞, with the ions held: 6.50. Well below the gap and above the vibrations, the mean gives a refractive index of 2.549.", "Born charges in e, as means over directions: Si +2.73, C −2.73.", "Static permittivity, with the ions free and the cell held: 9.76. The ions' part comes from the vibration at 807 cm⁻¹, whose kinetic energy is 70% C and 30% Si.", "Optical vibrations at Γ, without the longitudinal shift, in cm⁻¹: 807* (×3). Those marked * are infrared-active. With the field that a long polar wave brings, the highest frequency in any direction is 990 cm⁻¹."]}, "run_times": {"this_calculation": ["Our DFT code, r²SCAN+D3 DFPT Γ-point phonons, permittivity and Born charges with their ground state (2 atoms, 432 k-points, 576-point k-mesh for the field's response in a reduced basis): 8 s on 4 vCPUs (Intel Xeon)."]}}